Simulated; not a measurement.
{"formula": "C8H19N2O2PS2", "space_group": "P-1", "property": "band gap", "method": {"name": "HSE06, without phonons or spin–orbit coupling, but for the values that name the coupling", "program": "dft", "known_error": "In our tests on crystals of molecules or rare-gas atoms, HSE06's gap was 2 to 4.6 eV narrower than our G₀W₀'s and 3.8 narrower than one measured band gap, though 0.3 above one edge of absorption."}, "notes": ["HSE06's band edges were sought on its k-mesh, at points where the ground state's bands lie at or near their edges, and where its own levels pointed to a narrower gap. So a place that symmetry doesn't fix is usually taken from those bands, and is only rough.", "Coordinates of k are in the reciprocal axes of the conventional cell."], "structure": {"cell": {"a": 7.188, "b": 9.75, "c": 9.916, "alpha": 80.1, "beta": 77.78, "gamma": 70.95}, "sites": [["C", "2i", 0.0487, 0.4774, 0.1944], ["C", "2i", 0.142, -0.0031, 0.3304], ["C", "2i", 0.1363, 0.8469, 0.3158], ["C", "2i", 0.1539, 0.45, 0.7265], ["C", "2i", 0.2066, 0.5384, 0.5918], ["C", "2i", 0.3406, 0.7366, 0.2953], ["C", "2i", 0.3875, 0.6891, 0.9118], ["C", "2i", 0.3874, 0.8955, 0.7311], ["H", "2i", -0.0064, 0.0766, 0.3373], ["H", "2i", 0.0394, 0.8092, 0.405], ["H", "2i", 0.0514, 0.3715, 0.1703], ["H", "2i", 0.0816, 0.5425, 0.0964], ["H", "2i", 0.0874, 0.5681, 0.5299], ["H", "2i", 0.1646, 0.4579, 0.2571], ["H", "2i", 0.2011, -0.0082, 0.4247], ["H", "2i", 0.2263, 0.6384, 0.6137], ["H", "2i", 0.2403, 0.0339, 0.2425], ["H", "2i", 0.2687, 0.4244, 0.7916], ["H", "2i", 0.2532, 0.9136, 0.9317], ["H", "2i", 0.2993, 0.6769, 1.0142], ["H", "2i", 0.3317, 0.6286, 0.2874], ["H", "2i", 0.345, 0.4777, 0.5312], ["H", "2i", 0.3809, 0.0812, 0.599], ["H", "2i", 0.36, 0.6247, 0.8427], ["H", "2i", 0.414, 0.7293, 0.3832], ["H", "2i", 0.4306, 0.7721, 0.2007], ["H", "2i", 0.4538, 0.35, 0.0804], ["P", "2i", 0.1589, 0.17, 0.7961], ["O", "2i", 0.0509, 0.8552, 0.1899], ["O", "2i", 0.159, 0.3091, 0.688], ["N", "2i", 0.3217, 0.0439, 0.6971], ["N", "2i", 0.3274, 0.8425, 0.8602], ["S", "2i", 0.2187, 0.1658, 0.9771], ["S", "2i", 0.4631, 0.2128, 0.3894]], "relaxed_in": "r²SCAN+rVV10", "starting_structure": "a measured one from the Crystallography Open Database"}, "values": {"band_gap_eV": 4.92, "gap_type": "indirect, but nearly direct", "valence_top_at": "zone-boundary point k = (0.5, 0.5, 0)", "conduction_bottom_at": "near k = (0.32, 0.16, 0.33)", "least_direct_gap_eV": 4.95, "least_direct_gap_at": "near k = (0.32, 0.16, 0.35)", "band_gap_with_spin_orbit_eV": 4.92}, "ground_state": {"method": "r²SCAN+rVV10", "program": "dft", "energy_above_hull_meV_per_atom": 116, "band_gap_eV": 4.05, "magnetic_order": "none"}, "notes_on_the_results": {"notes": ["Spin–orbit coupling doesn't change the gap in r²SCAN on this structure, and so is taken not to change HSE06's.", "The remaining notes are on the crystal's structure and ground state.", "Its volume ends 6% smaller than in the measured structure from which it began. The calculation leaves out thermal and zero-point expansion."]}, "run_times": {"this_property": ["HSE06 single point with band energies (68 atoms, 12 k-points, bands at 8 k-points): 42 s on 32 vCPUs (Intel Xeon).", "r²SCAN single point, 2 runs (68 atoms): 6 s (18 k-points) and 14 s (72 k-points) on 16 vCPUs (AMD EPYC).", "r²SCAN single point with band energies, 3 runs (68 atoms, 18 k-points): from 10 s (bands at 15 k-points) to 23 s (bands at 82 k-points) on 16 vCPUs (AMD EPYC), summing to 50 s.", "r²SCAN+SOC single point with band energies (68 atoms, 18 k-points, with a search for the band edges over many further k-points): 21 s on 16 vCPUs (AMD EPYC).", "Together these used 47 vCPU-minutes.", "Of these, the runs added for a study of the band edges with spin–orbit coupling (methods run: r²SCAN, r²SCAN+SOC) used 24 vCPU-minutes.", "A calculation may also rest on runs that weren't added for it."]}}